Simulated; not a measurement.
{"material": "amorphous Mg₀.₇Hf₀.₃O₁.₃ on monolayer WS₂", "family": "amorphous insulators on monolayer channels", "design": {"channel": "WS2", "host": "Mg", "guest": "Hf", "share": 0.3, "nitrogen": 0}, "what": "one cell of amorphous Mg₀.₇Hf₀.₃O₁.₃", "formula": "Hf15Mg35O65", "method": "Quenched from the melt with the learned potential PET-MAD, which also gave the vibrations, and relaxed with its cell in r²SCAN (our DFT code). The gap with vibrations is from one snapshot, so its difference from the gap at rest is noisy. A gap is at Γ. It passes over one filled level for every 20 anions, and up to as many empty ones that are spread over fewer than ten atoms. The optical permittivity is from r²SCAN in VASP.", "check_against_measurements": {"summary": "This method failed its check, against 20 barriers for holes by photoemission on MoS₂ and WS₂ of one or more layers. A change of insulator was 1.31 eV off (root mean square), where 0.5 was allowed and predicting no change gives 1.28. The values were 1.0 eV off, and the worst, one each of TiO₂ and ZnO, 2.5 eV. Three changes of channel on silica were 0.95 eV off, against 0.57. Six conduction edges by internal photoemission were from 0.4 eV too low to 1.4 eV too high. These figures are from before hydrogen was tethered to the anions in the melt. The channel's gap, which the barrier for electrons subtracts, is unchecked, as are the density, the permittivity and the bonds.", "properties": {}}, "caveats": ["By our own rule, a cell is partly crystallised if its cations' strongest Bragg peak is over half a perfect crystal's. Glassy ones have 0.15 to 0.4 of it, and some lie between.", "The hybrid's gaps of these glasses can miss those of real films by about 2 eV either way. Silica's is 9.9 eV against a measured 8.9 (Afanas'ev and Stesmans, 2000)."], "quench_ps": 14.7, "partly_crystallised": false, "density_g_cm3": 5.47, "optical_permittivity_zz": 3.288, "gap_ev": {"r2scan": 4.086, "hse06": 5.06, "dielectric_dependent_pbe0": 6.299, "dielectric_dependent_pbe0_with_vibrations": 6.05}, "cations": {"Hf": {"anions_around": 5.933, "median_bond_angstrom": 2.081}, "Mg": {"anions_around": 4.743, "median_bond_angstrom": 2.029}}, "largest_force_left_ev_angstrom": 0.035, "structure_from_learned_potential": {"lattice_angstrom": [[11.169, 0.0, 0.0], [0.0, 11.169, 0.0], [0.0, 0.0, 11.169]], "sites_fractional": [["O", 0.3746, 0.8981, 0.4777], ["O", 0.7636, 0.7235, 0.7049], ["Mg", 0.2549, 0.2997, 0.2209], ["O", 0.1795, 0.3712, 0.5671], ["Mg", 0.1919, 0.1236, 0.7183], ["Mg", 0.8231, 0.8165, 0.8542], ["Hf", 0.0499, 0.922, 0.862], ["Mg", 0.7397, 0.7891, 0.5359], ["O", 0.1065, 0.34, 0.3211], ["Mg", 0.1247, 0.2324, 0.4653], ["O", 0.283, 0.6766, 0.0687], ["Mg", 0.9238, 0.6493, 0.6879], ["Mg", 0.3267, 0.4234, 0.4829], ["O", 0.8898, 0.2232, 0.0733], ["Hf", 0.617, 0.4863, 0.9065], ["Mg", 0.2348, 0.0435, 0.0598], ["Hf", 0.5215, 0.0117, 0.9097], ["O", 0.0556, 0.7014, 0.5636], ["O", 0.0599, 0.1071, 0.8446], ["Hf", 0.5816, 0.7666, 0.7525], ["O", 0.3951, 0.7337, 0.3295], ["Hf", 0.987, 0.2425, 0.2293], ["O", 0.2081, 0.4678, 0.1445], ["Mg", 0.6906, 0.2548, 0.7571], ["O", 0.9062, 0.956, 0.7205], ["O", 0.99, 0.4892, 0.6917], ["Mg", 0.6133, 0.7779, 0.0249], ["Mg", 0.6275, 0.0463, 0.6111], ["O", 0.2502, 0.5697, 0.4307], ["O", 0.6507, 0.6719, 0.4394], ["O", 0.493, 0.5775, 0.1738], ["O", 0.5955, 0.8737, 0.5993], ["O", 0.478, 0.0247, 0.2745], ["Hf", 0.8443, 0.839, 0.1403], ["O", 0.274, 0.2655, 0.7892], ["O", 0.6962, 0.4897, 0.2267], ["O", 0.6765, 0.4275, 0.7496], ["O", 0.185, 0.8899, 0.9712], ["O", 0.0012, 0.8666, 0.2297], ["Mg", 0.1394, 0.0016, 0.3087], ["Mg", 0.1438, 0.7909, 0.1308], ["Mg", 0.392, 0.525, 0.7373], ["Mg", 0.8784, 0.5893, 0.0762], ["Mg", 0.6362, 0.6587, 0.2671], ["O", 0.968, 0.55, 0.4061], ["O", 0.002, 0.7533, 0.8089], ["O", 0.8841, 0.8569, 0.4661], ["O", 0.3006, 0.735, 0.615], ["Mg", 0.9017, 0.4212, 0.8276], ["O", 0.8067, 0.0063, 0.1994], ["Mg", 0.074, 0.5043, 0.2607], ["Mg", 0.8738, 0.0052, 0.3644], ["Mg", 0.6463, 0.9832, 0.2624], ["O", 0.5272, 0.1693, 0.5169], ["O", 0.6594, 0.8892, 0.8717], ["O", 0.6594, 0.8188, 0.1949], ["O", 0.442, 0.4038, 0.6106], ["O", 0.257, 0.1508, 0.3654], ["Mg", 0.0257, 0.8939, 0.5865], ["Hf", 0.2488, 0.7537, 0.4483], ["O", 0.3989, 0.2912, 0.1163], ["Mg", 0.7875, 0.3652, 0.0863], ["O", 0.8585, 0.6823, 0.2471], ["Mg", 0.0335, 0.2348, 0.964], ["O", 0.0094, 0.1107, 0.3467], ["O", 0.4677, 0.877, 0.0414], ["O", 0.7603, 0.17, 0.6141], ["O", 0.7105, 0.0456, 0.4174], ["Mg", 0.4183, 0.2359, 0.6733], ["O", 0.1203, 0.8803, 0.4348], ["O", 0.804, 0.4837, 0.958], ["O", 0.8398, 0.2828, 0.3433], ["Mg", 0.8, 0.0794, 0.0393], ["Hf", 0.3949, 0.0705, 0.4379], ["O", 0.5642, 0.6594, 0.9023], ["O", 0.7003, 0.4052, 0.4776], ["Hf", 0.917, 0.131, 0.7037], ["O", 0.4498, 0.4308, 0.877], ["O", 0.2452, 0.9307, 0.195], ["O", 0.0715, 0.4017, 0.9146], ["Mg", 0.373, 0.2817, 0.9366], ["Mg", 0.3428, 0.7986, 0.9518], ["Hf", 0.5282, 0.397, 0.1947], ["Mg", 0.4997, 0.7483, 0.4973], ["Hf", 0.6827, 0.2249, 0.4311], ["Hf", 0.8179, 0.4637, 0.3508], ["Hf", 0.9872, 0.7397, 0.3687], ["O", 0.8573, 0.2484, 0.8262], ["O", 0.1315, 0.1871, 0.1153], ["O", 0.0408, 0.6492, 0.0499], ["Mg", 0.084, 0.5157, 0.535], ["Hf", 0.3248, 0.5858, 0.2408], ["O", 0.4284, 0.8698, 0.8024], ["O", 0.1444, 0.6828, 0.2809], ["Mg", 0.1603, 0.713, 0.7181], ["O", 0.902, 0.9364, 0.9804], ["O", 0.6179, 0.3607, 0.0389], ["O", 0.3308, 0.0872, 0.6157], ["O", 0.5943, 0.2471, 0.2756], ["O", 0.3817, 0.4187, 0.3118], ["Hf", 0.165, 0.5478, 0.9862], ["Mg", 0.6005, 0.4893, 0.5948], ["O", 0.514, 0.6341, 0.653], ["O", 0.9249, 0.4357, 0.1887], ["O", 0.1589, 0.9161, 0.7124], ["Mg", 0.1543, 0.3978, 0.7463], ["O", 0.3813, 0.1025, 0.9808], ["O", 0.6259, 0.0825, 0.0373], ["Mg", 0.4943, 0.1443, 0.1386], ["Mg", 0.3305, 0.9105, 0.6579], ["Mg", 0.4085, 0.8746, 0.2091], ["O", 0.7879, 0.7287, 0.01], ["O", 0.2306, 0.5741, 0.811], ["O", 0.5579, 0.134, 0.7693], ["O", 0.0556, 0.1434, 0.5999]]}, "structure_after_r2scan": {"lattice_angstrom": [[11.354, -0.122, 0.281], [-0.122, 11.033, 0.148], [0.281, 0.148, 11.08]], "sites_fractional": [["O", 0.3738, 0.905, 0.4764], ["O", 0.7649, 0.7203, 0.7044], ["Mg", 0.2528, 0.2987, 0.2251], ["O", 0.1723, 0.356, 0.5718], ["Mg", 0.1881, 0.1364, 0.7091], ["Mg", 0.825, 0.8176, 0.8544], ["Hf", 0.0528, 0.9181, 0.8634], ["Mg", 0.7347, 0.7795, 0.5324], ["O", 0.098, 0.3423, 0.3203], ["Mg", 0.1173, 0.2266, 0.4601], ["O", 0.2822, 0.677, 0.0651], ["Mg", 0.9255, 0.6481, 0.6913], ["Mg", 0.3214, 0.4207, 0.4875], ["O", 0.8969, 0.2272, 0.0692], ["Hf", 0.6199, 0.4818, 0.8999], ["Mg", 0.242, 0.0445, 0.0576], ["Hf", 0.5323, 0.0126, 0.9123], ["O", 0.0613, 0.7007, 0.5612], ["O", 0.0565, 0.1082, 0.8375], ["Hf", 0.5873, 0.7677, 0.7588], ["O", 0.3903, 0.7354, 0.3277], ["Hf", 0.9838, 0.2454, 0.2273], ["O", 0.2094, 0.4655, 0.1447], ["Mg", 0.6949, 0.2548, 0.7435], ["O", 0.9068, 0.9487, 0.728], ["O", 0.9967, 0.4883, 0.6969], ["Mg", 0.6145, 0.7715, 0.0343], ["Mg", 0.6278, 0.0441, 0.6005], ["O", 0.2448, 0.5676, 0.4365], ["O", 0.634, 0.6585, 0.4505], ["O", 0.4908, 0.5848, 0.1723], ["O", 0.5971, 0.8698, 0.5972], ["O", 0.4785, 0.0313, 0.2721], ["Hf", 0.8444, 0.8362, 0.1476], ["O", 0.2727, 0.2674, 0.7968], ["O", 0.6906, 0.4942, 0.2228], ["O", 0.6687, 0.4259, 0.7389], ["O", 0.1875, 0.8953, 0.9685], ["O", 0.0028, 0.8622, 0.226], ["Mg", 0.1377, 0.008, 0.3011], ["Mg", 0.1461, 0.7915, 0.1315], ["Mg", 0.3931, 0.5204, 0.7423], ["Mg", 0.881, 0.5871, 0.063], ["Mg", 0.6219, 0.6584, 0.2757], ["O", 0.966, 0.5474, 0.4105], ["O", 0.0011, 0.7473, 0.8151], ["O", 0.8834, 0.8564, 0.4693], ["O", 0.3067, 0.7335, 0.6125], ["Mg", 0.912, 0.41, 0.8359], ["O", 0.8116, 0.0066, 0.1997], ["Mg", 0.069, 0.5091, 0.2547], ["Mg", 0.8651, 0.0074, 0.3686], ["Mg", 0.6454, 0.9906, 0.2545], ["O", 0.5258, 0.1717, 0.5163], ["O", 0.6655, 0.8912, 0.8725], ["O", 0.6586, 0.8197, 0.2021], ["O", 0.4372, 0.4073, 0.6079], ["O", 0.2551, 0.1545, 0.3632], ["Mg", 0.032, 0.9121, 0.5833], ["Hf", 0.2462, 0.7561, 0.4495], ["O", 0.3975, 0.2938, 0.1191], ["Mg", 0.783, 0.3618, 0.0881], ["O", 0.8521, 0.679, 0.2665], ["Mg", 0.0494, 0.2278, 0.9664], ["O", 0.0041, 0.1109, 0.3456], ["O", 0.4724, 0.8734, 0.0437], ["O", 0.7678, 0.1628, 0.6061], ["O", 0.7026, 0.0476, 0.4133], ["Mg", 0.4241, 0.2348, 0.6745], ["O", 0.122, 0.8835, 0.4295], ["O", 0.8038, 0.4814, 0.9511], ["O", 0.8334, 0.2871, 0.3296], ["Mg", 0.8077, 0.0812, 0.0337], ["Hf", 0.3929, 0.079, 0.4355], ["O", 0.577, 0.6561, 0.9094], ["O", 0.7027, 0.4067, 0.4755], ["Hf", 0.9135, 0.1235, 0.7024], ["O", 0.4511, 0.4324, 0.8828], ["O", 0.2483, 0.9307, 0.1935], ["O", 0.0722, 0.3998, 0.9203], ["Mg", 0.3709, 0.2827, 0.9408], ["Mg", 0.3458, 0.8062, 0.9544], ["Hf", 0.524, 0.4025, 0.1931], ["Mg", 0.4874, 0.7463, 0.5167], ["Hf", 0.6802, 0.2305, 0.4233], ["Hf", 0.8151, 0.4785, 0.3416], ["Hf", 0.9896, 0.7407, 0.3742], ["O", 0.849, 0.2415, 0.8216], ["O", 0.1351, 0.1819, 0.1161], ["O", 0.0445, 0.6467, 0.0562], ["Mg", 0.0826, 0.5075, 0.5325], ["Hf", 0.3211, 0.5869, 0.2413], ["O", 0.4346, 0.8736, 0.8036], ["O", 0.1462, 0.6817, 0.2832], ["Mg", 0.1592, 0.7102, 0.7157], ["O", 0.9054, 0.935, 0.9827], ["O", 0.6171, 0.3561, 0.0386], ["O", 0.3286, 0.0927, 0.6162], ["O", 0.591, 0.2534, 0.2739], ["O", 0.3762, 0.4197, 0.3135], ["Hf", 0.1676, 0.5475, 0.9881], ["Mg", 0.5978, 0.4995, 0.585], ["O", 0.5128, 0.6354, 0.6688], ["O", 0.923, 0.4442, 0.1823], ["O", 0.16, 0.9088, 0.7094], ["Mg", 0.1571, 0.4016, 0.7507], ["O", 0.3929, 0.1044, 0.9834], ["O", 0.6337, 0.081, 0.0405], ["Mg", 0.4996, 0.1529, 0.1337], ["Mg", 0.3324, 0.9134, 0.6619], ["Mg", 0.4086, 0.8812, 0.2119], ["O", 0.7895, 0.7279, 0.0174], ["O", 0.2312, 0.5697, 0.8087], ["O", 0.5608, 0.1336, 0.7643], ["O", 0.0529, 0.1177, 0.5909]]}, "run_times": ["r²SCAN and HSE06 on the channel in our DFT code, 2 runs (3 to 12 atoms): 22 to 28 s each on 16 vCPUs (AMD EPYC, Intel Xeon).", "melt, quench and vibrations of the glass with PET-MAD, 6 runs (115 atoms): 2,476 to 5,601 s each on 4 vCPUs (AMD EPYC).", "r²SCAN relaxation of the glass in our DFT code, 6 runs (115 atoms): 113 to 581 s each on 16 vCPUs (AMD EPYC, Intel Xeon).", "levels of the glass in our DFT code, once with HSE06 and twice with dielectric-dependent PBE0, 6 runs (115 atoms): 352 to 670 s each on 16 vCPUs (AMD EPYC, Intel Xeon).", "melt and quench of the film with PET-MAD, 16 runs (141 atoms): 2,370 to 2,700 s each on 4 vCPUs (AMD EPYC).", "relaxation of the sheet on the film with PET-MAD and D3, 16 runs (177 atoms): 477 to 722 s each on 4 vCPUs (AMD EPYC, Intel Xeon).", "r²SCAN+rVV10 relaxation of the stack in our DFT code, 16 runs (177 atoms): 84 to 195 s each on 16 vCPUs (AMD EPYC, Intel Xeon)."]}